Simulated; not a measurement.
{"formula": "NdHoCl3", "space_group": "C2/m", "property": "refractive index and optical absorption", "method": {"name": "r²SCAN+rVV10 by independent particles, moved to HSE06's gap, without excitons, local fields, phonons or spin–orbit coupling", "program": "our DFT code", "known_error": "We have no test with 4f electrons held in the core, and in our tests on 54 other crystals with direct gaps over 1.2 eV, it missed the refractive index measured below the gap by 3% on average."}, "notes": ["The 4f electrons of Nd and Ho are held in the core, so every transition from or to them is missing, and the real crystal can absorb light below these onsets.", "The onsets share the error of HSE06's gap. In our tests on six semiconductors with 4f electrons in the core, HSE06's gap was narrower than the measured one, mostly an edge of absorption, by 0.35 eV on average and by up to 0.6.", "Coordinates of k are in the reciprocal axes of the conventional cell.", "The remaining notes are on the crystal's structure and ground state.", "Nd and Ho are calculated as trivalent, with their 4f electrons held in the core, so those moments and levels are left out. Their PAW files are pslibrary's, regenerated with an added f projector that was set by agreement with VASP.", "Nd is really divalent in salts such as its diiodide, but is held trivalent here. This crystal's salt-forming anions can't take three electrons from each Nd, so it may really hold Nd²⁺, with another gap, volume and energy, or lie above a mixture that does."], "caution": "The crystal's structure or ground state is in some doubt; see the notes after the results.", "values": {"refractive_index_at_long_wavelengths": 2.76, "electronic_permittivity": 7.61, "refractive_index_at_589_nm": 2.51, "refractive_index_at_589_nm_by_polarisation": {"along b": 3.04, "at 24° from a": 1.79, "at 51° from c": 2.88}, "birefringence_at_long_wavelengths": 0.371, "birefringence_at_589_nm": 1.243, "abbe_number": null, "onset_of_direct_absorption_at_1_per_μm_eV": 1.26, "onset_above_band_gap_eV": 0.13, "onset_of_direct_absorption_at_10_per_μm_eV": 1.42, "direct_absorption_at_589_nm_per_μm": 36, "efficiency_of_an_ideal_solar_cell_0.5_μm_thick_by_direct_absorption_percent": 28.6}, "structure": {"cell": {"a": 15.068, "b": 3.855, "c": 10.304, "beta": 117.31}, "sites": [["Nd", "4i", 0.1391, 0, 0.2937], ["Ho", "4i", 0.41, 0, 0.0507], ["Cl", "4i", 0.057, 0, 0.7457], ["Cl", "4i", 0.2286, 0, 0.111], ["Cl", "4i", 0.3483, 0, 0.4861]], "relaxed_in": "r²SCAN+rVV10", "starting_structure": "a calculated one from the Alexandria database"}, "ground_state": {"method": "r²SCAN+rVV10", "program": "our DFT code", "energy_above_hull_meV_per_atom": 4, "magnetic_order_without_4f_moments": "none"}, "notes_on_the_results": {"notes": ["Every transition is moved up by 0.41 eV, which makes the least direct gap 1.22 eV, as in HSE06. The band gap in HSE06 is 1.13 eV, and without phonons nothing is absorbed between the two.", "The transition across r²SCAN+rVV10's least direct gap, at a point near k = (0, 0.33, 0), is weak: its Kane energy 2|p|²/m is 0.05 eV, as a mean over polarisations. The first transition at that point whose mean Kane energy is 1 eV or more lies 2.95 eV higher.", "Some polarisation reaches 1 per μm at 1.22 eV, and at 1.36 eV all of them do, a spread of 0.14 eV. The first polarisation lies at 7° from a and the last nearly perpendicular to the ab plane, 87° apart.", "Up to 8 eV, the mean ε₂, smoothed by 0.1 eV, has peaks of 7.7 at 1.5 eV, 8.6 at 2.0 eV and 3.0 at 5.2 eV.", "Light of 589 nm lies above the direct gap, so the index there is the real part of a complex one, which we haven't tested and which can change fast with the wavelength. The mean index doesn't rise from 656 nm to 486, where it is 3.83 and 2.27, so it has no Abbe number.", "Sunlight (AM1.5G) offers 43.6 mA/cm² above the band gap of 1.13 eV, of which a film 500 nm thick on a mirror, with no reflection at its front, absorbs 37.5 by direct transitions. With only the radiative loss of a perfect absorber with that gap, a film's efficiency would be 28.6%.", "The remaining notes are on the crystal's structure and ground state.", "The crystal's strongest bonds, judged by their lengths, formed layers before its relaxation, and now form a three-dimensional network."]}, "run_times": {"this_property": ["Our DFT code, HSE06 single point with band energies (10 atoms, 81 k-points, bands at 9 k-points): 8.7 min on 16 vCPUs (Intel Xeon).", "Our DFT code, r²SCAN+rVV10 single point with independent-particle optics (10 atoms, 144 k-points, 112 bands, k·p interpolation between the k-points): 2.5 min on 4 vCPUs (Intel Xeon).", "Our DFT code, r²SCAN+rVV10 single point with independent-particle optics (10 atoms, 144 k-points, 1 k-point for the optics, 36 empty bands): 19 s on 16 vCPUs (Intel Xeon).", "Together these used 2.6 vCPU-hours."]}}